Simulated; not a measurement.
{"film": "amorphous HfSiO₄", "guest": "Cu", "charge": "+1", "method": "Plane-wave PAW DFT in our DFT code, at Γ, in fixed periodic cells with one added atom of the guest. Many starts were proposed by a learned potential, and r²SCAN found every structure here, with a cutoff of 330 eV, coarse grids and a held total spin. Energies are single points at those structures, with a free spin and the program's search for lower electronic states, in r²SCAN, r²SCAN+rVV10 and PBEsol at 570 eV, and in HSE06 and DD-PBE0 at 510 eV. (The cutoffs are smooth, and the program's warnings quote their upper ends, 10% higher.) Another method may prefer another site, spin or path than r²SCAN's. DD-PBE0 is PBE0 with 1/ε∞ of exact exchange, here 0.33. A full shell with a wide gap was tested for a magnetic state only in r²SCAN. There is no spin–orbit coupling, and no thermal or zero-point term. A cell's highest filled and lowest empty Kohn–Sham levels are given where they lie at the guest, shifted for its images, which can put them outside the gap.", "cells": "The film is modelled by 6 periodic cells, with no surface, which were chosen from 8 for a low energy, a wide gap and few dangling bonds. First the learned potential PET-MAD-S 1.6 quenched them from the melt at a median rate of about 70 K/ps, with springs to keep hot anions from pairing. r²SCAN, in an earlier build of our DFT code, then aged each by keeping whichever of over 100 local disturbances lowered it, and r²SCAN+rVV10 relaxed it to zero stress. This record uses 3 of them.", "check_against_measurements": "This film and charge haven't been checked. In the method's main check, which it missed, singly charged ions' barriers in SiO₂ and As₂Se₃ were about a quarter too low. Six looser comparisons were from 56% too low to 31% too high, and four disputed or doubtful measurements were missed by factors of 2 to 9.", "known_errors": "Cells' barriers scatter by a median 21% of their mean. A missed chain leaves a barrier too high, and a missed site too low. Searched twice as hard from another seed, 11 barriers under 2.8 eV moved by a mean of 7% (37% at worst). Higher ones are usually too high: 11 moved by a mean of 12% (39% at worst), mostly downwards. The RPA, at r²SCAN's structures, differed from 113 full shells' barriers by a mean of 4%, and VASP's r²SCAN from 14 barriers by 1%. In cells four times as large, 9 barriers at charge +1 moved by a mean of 1.4%, and 3 other saddles weren't found again. Real films have rarer and deeper traps, and other defects, than a few small cells do.", "film_alone": {"atoms_in_a_cell": {"Hf": 18, "O": 72, "Si": 18}, "density_g_per_cm3": 5.52, "r²SCAN_permittivity_at_Γ_as_a_median_of_three_cells": {"static": 8.7, "optical": 3.03}, "gap_at_Γ_eV": {"r²SCAN": 4.81, "r²SCAN+rVV10": 4.77, "PBEsol": 4.25, "HSE06": 5.96, "DD-PBE0": 7.52}}, "definitions": "A cell's barrier is the highest top on the lowest chain of hops found that takes the guest from its lowest site to a site at least 10 Å away, and counts from the lowest site. The search, in r²SCAN, pulled the guest from the low sites in many directions, ran elastic bands between some of them, converged the saddles that mattered, and relaxed to both sides of each. The other methods were run only at the first site and r²SCAN's one or two highest tops, so they can miss their own highest. It's that atom's own barrier, with no field and no other defect. The charge is the whole cell's, and the barrier has no correction for its images. The film's strain energy is that of its atoms as they stand, with the guest taken away, over the untouched film. Its lasting change compares the last site with the first, each emptied and relaxed. Two of the film's atoms count as bonded up to 0.33 Å over their covalent radii's sum, unless both are Si, Ge, B or P and they share two or more N, O or C neighbours. A bond is listed as broken or made only if their distance also changes by over 0.5 Å, and a metal's contacts with metals, Si or Ge aren't listed.", "this_charge's_mean_energy_over_the_stablest_at_mid-gap_eV": {"r²SCAN": 0.0, "HSE06": 0.0}, "mean_barrier_eV": {"r²SCAN": 1.06, "r²SCAN+rVV10": 1.07, "PBEsol": 1.04, "HSE06": 1.02, "DD-PBE0": 1.03}, "methods_spread_percent_of_r²SCAN's": 5, "methods_agree_on_the_cells'_order": true, "rates": {"about": "log₁₀ of the rate a second of such a move, from each method's mean barrier, with an assumed prefactor of 10¹³ a second, no field, and the film and the charge unchanged. An error of 0.2 eV is 1.5 powers of ten at 400 °C.", "100 °C": {"r²SCAN": -1.3, "r²SCAN+rVV10": -1.5, "PBEsol": -1.0, "HSE06": -0.8, "DD-PBE0": -0.9, "r²SCAN's_slowest_and_fastest_cells": [-2.9, 0.0]}, "400 °C": {"r²SCAN": 5.1, "r²SCAN+rVV10": 5.0, "PBEsol": 5.2, "HSE06": 5.4, "DD-PBE0": 5.3, "r²SCAN's_slowest_and_fastest_cells": [4.2, 5.8]}}, "by_cell": {"cell 1": {"search": "204 pulls and 11 bands met 100 sites and 26 converged saddles, in 6,481 force calls, of which the last 4,107 gained little or nothing.", "barrier_eV": {"r²SCAN": 0.96, "r²SCAN+rVV10": 0.98, "PBEsol": 0.89, "HSE06": 0.93, "DD-PBE0": 0.94, "RPA on r²SCAN's orbitals, at Γ only, with a screening cutoff of 400 eV": 0.99}, "r²SCAN": {"lowest_site": {"film's_bonds_changed": {"broken": {"Hf–O": 1}, "made": {"Hf–O": 2}}, "neighbours_Å": "O 1.97, O 1.98, O 2.15", "guest's_Bader_charge_e": 0.75, "cell's_moment_μB": 0, "highest_filled_level": {"over_the_film's_valence_edge_eV": 2.21, "share_on_the_guest": 0.87}, "film's_strain_energy_eV": 0.62, "atoms_within_3.6_Å_of_the_guest_xyz": "O 1.05 -1.58 -0.54; O 0.10 1.77 -0.87; O -0.66 0.15 2.04; O -1.15 -0.91 -2.37; Si 2.37 -0.81 -1.26; O 2.97 -0.28 0.24; O 1.89 0.36 -2.33; Si 0.61 -0.33 2.99; Si -0.54 3.04 -0.08; O -0.96 2.64 1.43; O 1.56 -1.52 2.31; Si -1.65 1.48 2.31; Hf 1.20 -3.08 0.83; Hf 0.48 1.76 -2.93; O -0.70 -3.12 1.36; Si -2.34 0.12 -2.73"}, "highest_top": {"distance_from_the_lowest_site_Å": 10.2, "film's_bonds_changed_since_then": {"broken": {"Hf–O": 2}, "made": {"Hf–O": 1}}, "neighbours_Å": "O 1.90, O 2.01, O 2.17", "guest's_Bader_charge_e": 0.73, "cell's_moment_μB": 0, "highest_filled_level": {"over_the_film's_valence_edge_eV": 1.31, "share_on_the_guest": 0.83}, "film's_strain_energy_eV": 0.55, "atoms_within_3.6_Å_of_the_guest_xyz": "O 0.29 -1.86 -0.24; O 0.90 1.72 -0.53; O -0.95 1.59 1.13; Si 0.48 2.36 0.92; Si -0.97 -2.58 -1.10; Si 1.83 -2.41 0.03; O 1.39 -0.80 2.69; O -1.21 -1.66 -2.42; O -1.71 1.50 -2.22; O 2.86 -1.30 0.61; Hf 0.22 2.19 -2.44; O 1.29 2.12 2.30; O -2.22 -2.61 -0.13; O 0.47 0.47 -3.47; Si -2.49 2.13 1.40"}, "hops": [{"top_eV": 0.51, "neighbours_at_the_top_Å": "O 1.92, O 1.98, O 2.58", "next_site_eV": 0.39, "neighbours_there_Å": "O 2.06, O 2.07, O 2.08, O 2.37", "guest_moves_Å": 2.2, "film's_largest_move_Å": 0.4}, {"top_eV": 0.82, "neighbours_at_the_top_Å": "O 2.02, O 2.09, O 2.10, O 2.37", "next_site_eV": 0.27, "neighbours_there_Å": "O 1.89, O 1.89", "guest_moves_Å": 4.8, "film's_largest_move_Å": 0.4, "lesser_sites_passed": 3}, {"top_eV": 0.52, "neighbours_at_the_top_Å": "O 1.94, O 2.05, O 2.54", "next_site_eV": 0.32, "neighbours_there_Å": "O 1.88, O 1.91, O 2.56, O 2.57", "guest_moves_Å": 1.8, "film's_largest_move_Å": 0.2, "lesser_sites_passed": 2}, {"top_eV": 0.79, "neighbours_at_the_top_Å": "O 2.04, O 2.29, O 2.41, O 2.55", "next_site_eV": 0.47, "neighbours_there_Å": "O 1.81, O 1.81", "guest_moves_Å": 4.3, "film's_largest_move_Å": 0.6, "lesser_sites_passed": 3}, {"top_eV": 0.84, "neighbours_at_the_top_Å": "O 1.84, O 1.99, O 2.11", "next_site_eV": 0.5, "neighbours_there_Å": "O 1.92, O 2.00, O 2.25", "guest_moves_Å": 3.4, "film's_largest_move_Å": 0.8, "lesser_sites_passed": 3}, {"top_eV": 0.96, "neighbours_at_the_top_Å": "O 1.90, O 2.01, O 2.17", "next_site_eV": 0.75, "neighbours_there_Å": "O 1.91, O 1.92", "guest_moves_Å": 3.0, "film's_largest_move_Å": 0.2, "lesser_sites_passed": 2}], "film's_bonds_changed_at_the_end": {"broken": {"Hf–O": 2}, "made": {"Hf–O": 1}}, "lasting_change_in_the_film_eV": -0.06}}, "cell 2": {"search": "212 pulls and 8 bands met 59 sites and 25 converged saddles, in 4,647 force calls, of which the last 3,695 gained little or nothing.", "barrier_eV": {"r²SCAN": 1.04, "r²SCAN+rVV10": 1.07, "PBEsol": 1.06, "HSE06": 0.93, "DD-PBE0": 0.95}, "r²SCAN": {"lowest_site": {"film's_bonds_changed": "none", "neighbours_Å": "O 1.85, O 1.95", "guest's_Bader_charge_e": 0.72, "cell's_moment_μB": 0, "highest_filled_level": {"over_the_film's_valence_edge_eV": 1.26, "share_on_the_guest": 0.85}, "film's_strain_energy_eV": 0.55, "atoms_within_3.6_Å_of_the_guest_xyz": "O -0.26 1.78 -0.44; O 0.28 -1.90 0.33; O 2.55 0.25 1.03; O -2.10 -1.55 1.15; Si -0.99 -2.70 1.11; O 1.73 0.62 -2.65; Si 1.41 -2.92 -0.37; O 2.62 -1.92 -0.72; Hf 0.73 2.54 -2.02; O -1.60 0.87 2.79; O -0.61 1.01 -3.15; O 0.03 -1.54 -3.04; Si 3.39 -0.70 -0.01; Hf -3.06 0.01 1.80; Si 0.55 -0.13 -3.52; O -3.18 1.58 0.61"}, "highest_top": {"distance_from_the_lowest_site_Å": 8.5, "film's_bonds_changed_since_then": "none", "neighbours_Å": "O 1.95, O 2.10", "guest's_Bader_charge_e": 0.75, "cell's_moment_μB": 0, "highest_filled_level": {"over_the_film's_valence_edge_eV": 1.39, "share_on_the_guest": 0.87}, "film's_strain_energy_eV": 0.59, "atoms_within_3.6_Å_of_the_guest_xyz": "O 0.56 1.84 -0.33; O 0.25 -0.47 2.03; O -0.68 -1.31 -2.22; O -1.59 1.41 -1.74; Si 1.77 0.15 2.42; Si 1.52 2.62 0.74; O 1.67 1.72 2.08; O -2.77 -1.55 -0.43; Si -0.51 -1.77 2.68; Hf -2.52 -0.43 -2.04; O 2.87 -0.55 1.51; O -0.50 -2.90 1.55; Hf 0.18 2.42 -2.31"}, "hops": [{"top_eV": 0.35, "top_is": "the highest point of a pull or a band, as no saddle converged", "neighbours_at_the_top_Å": "O 1.95, O 2.10, O 2.25, O 2.48", "next_site_eV": 0.21, "neighbours_there_Å": "O 1.84, O 1.89", "guest_moves_Å": 1.8, "film's_largest_move_Å": 0.1, "lesser_sites_passed": 1}, {"top_eV": 0.99, "neighbours_at_the_top_Å": "O 2.02, O 2.06", "next_site_eV": 0.85, "neighbours_there_Å": "O 2.03, O 2.05, O 2.17", "guest_moves_Å": 2.9, "film's_largest_move_Å": 0.2}, {"top_eV": 0.96, "neighbours_at_the_top_Å": "O 2.04, O 2.45, O 2.51", "next_site_eV": 0.25, "neighbours_there_Å": "O 1.84, O 1.92", "guest_moves_Å": 3.1, "film's_largest_move_Å": 0.2, "lesser_sites_passed": 3}, {"top_eV": 1.04, "neighbours_at_the_top_Å": "O 1.95, O 2.10", "next_site_eV": 0.73, "neighbours_there_Å": "O 1.90, O 1.90", "guest_moves_Å": 5.3, "film's_largest_move_Å": 0.5, "lesser_sites_passed": 3}, {"top_eV": 1.03, "neighbours_at_the_top_Å": "O 1.96, O 2.29, O 2.33, O 2.57", "next_site_eV": 0.81, "neighbours_there_Å": "O 1.91, O 1.99, O 2.34", "guest_moves_Å": 2.0, "film's_largest_move_Å": 0.3, "lesser_sites_passed": 1}, {"top_eV": 0.98, "neighbours_at_the_top_Å": "O 1.92, O 2.17, O 2.22, O 2.25", "next_site_eV": 0.85, "neighbours_there_Å": "O 1.88, O 1.94, O 2.16", "guest_moves_Å": 1.3, "film's_largest_move_Å": 0.2}], "film's_bonds_changed_at_the_end": "none", "lasting_change_in_the_film_eV": 0.0}}, "cell 3": {"search": "219 pulls and 11 bands met 43 sites and 11 converged saddles, in 4,973 force calls, of which the last 3,841 gained little or nothing.", "barrier_eV": {"r²SCAN": 1.18, "r²SCAN+rVV10": 1.15, "PBEsol": 1.18, "HSE06": 1.19, "DD-PBE0": 1.19}, "r²SCAN": {"lowest_site": {"film's_bonds_changed": "none", "neighbours_Å": "O 1.86, O 1.91", "guest's_Bader_charge_e": 0.74, "cell's_moment_μB": 0, "highest_filled_level": {"over_the_film's_valence_edge_eV": 1.63, "share_on_the_guest": 0.85}, "film's_strain_energy_eV": 0.56, "atoms_within_3.6_Å_of_the_guest_xyz": "O -0.02 0.74 1.71; O 0.51 -0.45 -1.78; O -1.52 -1.97 0.92; O 2.66 0.27 -0.40; Si 2.13 -0.69 -1.60; Si 0.92 0.41 3.02; Hf -0.45 0.58 -3.30; O -1.82 2.88 0.52; Hf -0.67 2.69 2.08; O 0.07 2.39 -2.60; O 2.44 -2.24 -1.26"}, "highest_top": {"distance_from_the_lowest_site_Å": 6.2, "film's_bonds_changed_since_then": "none", "neighbours_Å": "O 2.10, O 2.15, O 2.32, O 2.50", "guest's_Bader_charge_e": 0.75, "cell's_moment_μB": 0, "highest_filled_level": {"over_the_film's_valence_edge_eV": 1.58, "share_on_the_guest": 0.85}, "film's_strain_energy_eV": 0.86, "atoms_within_3.6_Å_of_the_guest_xyz": "O -0.90 0.65 1.78; O 1.73 1.04 0.76; O 1.16 -0.73 -1.88; O -0.34 1.94 -1.53; Hf 0.64 1.84 2.21; O -2.64 1.55 -0.48; O 2.85 -1.26 0.01; Hf 0.54 0.89 -2.95; O 0.23 -2.74 1.58; Si 3.12 0.24 0.53; Si 2.41 -1.76 -1.47; Si -1.78 2.64 -1.29; O -2.35 -2.10 1.56"}, "hops": [{"top_eV": 0.59, "neighbours_at_the_top_Å": "O 1.95, O 2.05, O 2.46", "next_site_eV": 0.25, "neighbours_there_Å": "O 1.83, O 1.84", "guest_moves_Å": 2.9, "film's_largest_move_Å": 0.3, "lesser_sites_passed": 1}, {"top_eV": 0.98, "neighbours_at_the_top_Å": "O 1.85, O 2.01, O 2.40", "next_site_eV": 0.54, "neighbours_there_Å": "O 1.82, O 1.88, O 2.54", "guest_moves_Å": 3.1, "film's_largest_move_Å": 0.4, "lesser_sites_passed": 1}, {"top_eV": 1.18, "neighbours_at_the_top_Å": "O 2.10, O 2.15, O 2.32, O 2.50", "next_site_eV": 0.38, "neighbours_there_Å": "O 1.97, O 2.01, O 2.45", "guest_moves_Å": 5.4, "film's_largest_move_Å": 0.6, "lesser_sites_passed": 3}, {"top_eV": 0.67, "neighbours_at_the_top_Å": "O 1.97, O 2.20, O 2.29", "next_site_eV": 0.01, "neighbours_there_Å": "O 1.83, O 1.85", "guest_moves_Å": 2.3, "film's_largest_move_Å": 0.4}], "film's_bonds_changed_at_the_end": {"broken": {"Hf–O": 1}}, "lasting_change_in_the_film_eV": 0.0}}}, "run_times": ["further relaxations at one charge, in r²SCAN at the searches' cutoff, in our DFT code, 3 runs (109 atoms): 75 to 99 s each on one H200.", "a stretch of the search for hops, in r²SCAN at the searches' cutoff, in our DFT code (109 atoms): 781 s on one H100.", "bands that could complete a lower chain, in r²SCAN at the searches' cutoff, in our DFT code, 2 runs (109 atoms): 24 to 45 s each on one H100.", "single points in r²SCAN, with the search for lower states, in our DFT code, 10 runs (108 to 109 atoms): 89 to 861 s each on 8 vCPUs (AMD EPYC).", "single points in r²SCAN, then r²SCAN+rVV10, then PBEsol, with the search for lower states, in our DFT code, 8 runs (109 atoms): 172 to 294 s each on 8 vCPUs (AMD EPYC, Intel Xeon).", "single points in HSE06, then DD-PBE0, with the search for lower states, in our DFT code, 2 runs (109 atoms): 18 to 19 s each on one H100.", "single points in HSE06, then DD-PBE0, with the search for lower states, in our DFT code, 6 runs (109 atoms): 17 to 23 s each on one H200.", "relaxations of the film with the guest taken out, in r²SCAN at the searches' cutoff, in our DFT code, 3 runs (108 atoms): 268 to 373 s each on 4 vCPUs (AMD EPYC).", "single point with r²SCAN, then the RPA, in our DFT code, 3 runs (109 atoms): 41 to 46 s each on one H200.", "a stretch of the search for hops, in r²SCAN at the searches' cutoff, in our DFT code, 2 runs (109 atoms): 623 to 637 s each on one H200."]}